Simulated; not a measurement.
{"formula": "YNi5Si2", "space_group": "Immm", "property": "optical response and colour of a metal", "method": {"name": "r²SCAN", "program": "dft", "known_error": "In our tests on 21 metals, its reflectance near 633 nm missed the measured one by 4 percentage points in the median, but by 19 to 28 in copper, TiN and AuAl₂, and in an earlier test by 38 in VN."}, "notes": ["The spectrum is that of independent particles, without local fields or spin–orbit coupling. The free electrons' damping isn't calculated, but taken as 0.1 eV. The transitions between bands are smeared by 0.1 eV, and their lifetimes, which would smooth peaks and dips, are left out.", "A reflectance is a flat surface's at normal incidence, and the colour is that of its mirror reflection in daylight. They and ε are means over polarisations. The film is free-standing and has that mean ε, and the sunlight is AM1.5G. The sphere is far smaller than the wavelength, and a value for a range is a mean over photon energy.", "The lowest plasmon is taken as the first energy at which ε₁ rises through zero with an ε₂ under 2, or under 5 if that zero is sharp. The strongest peak of energy loss can lie far higher. Over 8 eV ε₁ often grazes zero, so the plasmon can be many eV wide, and another zero could have counted. Its energy hasn't been tested against measurement."], "values": {"unscreened_plasma_energy_of_free_electrons_eV": 3.36, "least_unscreened_plasma_energy_over_polarisations_eV": 2.93, "polarisation_of_plasmon_and_onset": "along b", "lowest_plasmon_eV": 17.92, "interband_onset_eV": null, "reflectance_percent": {"450 nm": 52, "550 nm": 57, "633 nm": 62, "650 nm": 63}, "permittivity_at_633_nm": {"ε1": -7.7, "ε2": 18}, "interband_ε2": {"0.5 eV": 70, "0.75 eV": 63, "1 eV": 42, "1.25 eV": 37, "1.5 eV": 29, "2 eV": 17, "3 eV": 9.5, "5 eV": 6.9}, "plasmonic_quality_−ε1/ε2_at_633_nm": 0.43, "colour_CIELAB": {"L*": 80, "a*": 3, "b*": 6, "C*": 6}, "sunlight_absorbed_by_an_opaque_piece_percent": 38, "daylight_through_a_10_nm_film_percent": 29, "width_of_hyperbolic_range_eV": 0.0, "absorption_of_a_small_sphere_in_water_um2_per_um3": {"400 to 700 nm": 21, "700 to 1350 nm": 4.4}, "mean_interband_ε2_from_800_to_2500_nm": 47}, "structure": {"cell": {"a": 3.568, "b": 6.516, "c": 9.016}, "sites": [["Y", "2a", 0, 0, 0], ["Ni", "2d", 0.5, 0, 0.5], ["Ni", "8l", 0, 0.1878, 0.3512], ["Si", "4j", 0.5, 0, 0.255]], "relaxed_in": "r²SCAN", "starting_structure": "a calculated one from the Alexandria database"}, "ground_state": {"method": "r²SCAN", "program": "dft", "energy_above_hull_meV_per_atom": 34, "magnetic_order": "none"}, "notes_on_the_results": {"notes": ["The free electrons' plasma energy is 3.36 eV (3.4 along a, 3.8 along b and 2.9 along c). The plasmon is given for light polarised along b, where the crystal conducts best. That polarisation's ε₁ first rises through zero at 3.97 eV, but with an ε₂ of 6.2 that is too damped to count as a plasmon. The lowest zero that is sharp, or has little loss, is the plasmon at 17.92 eV.", "For light polarised along b, the ε₂ of the transitions between bands is already over 1 at 0.3 eV, the lowest energy that is looked at, so no onset is given. A clear window, in which it stays under 1 just above the plasmon, is looked for only where the plasmon lies under 5 eV.", "At 633 nm, by axis, ε is −2.6 + 20i along a, −12 + 17i along b and −9.0 + 18i along c. Depending on the polarisation, it reflects 56% along a, 67% along b and 63% along c, a contrast of 11 points.", "The absorption of a small sphere of it in water has no strong, clear peak between 0.5 and 5 eV, but rises to 56 μm² per μm³ by 5 eV. The sphere's plasmon needs ε₁ near −3.5 and a small ε₂.", "From 6.01 eV to 6.99 eV, ε₁ is negative for one polarisation and positive for another, and that is the widest of several such stretches. But to count as hyperbolic it has to be larger in size than ε₂ in both, and no such range is 0.05 eV wide. Within that stretch it comes nearest at 6.43 eV, where ε is −0.77 + 6.5i along a, 0.48 + 7.1i along b and 0.78 + 6.4i along c."]}, "run_times": {"this_property": ["r²SCAN single point with independent-particle optics (8 atoms, 576 k-points, 64 empty bands): 25 min on 4 vCPUs (AMD EPYC)."]}}